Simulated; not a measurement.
{"formula": "SiO2", "space_group": "Pmmn", "property": "Bader charges", "method": {"name": "r²SCAN, with Bader's analysis of the density", "program": "our DFT code", "known_error": "In our tests on over 100 crystals, our DFT code's and VASP's mean charges of an element differed by 0.01 e in the median, and by about 0.3 e at most, in perchlorates, where our DFT code's match a calculation with all the electrons."}, "notes": ["A Bader charge is not an oxidation state: in a salt it's usually smaller, and in an alloy it also counts how the atoms share the space.", "Our own script averages the atoms' charges, and gives any maximum of the density on a bond between two like atoms of a non-metal or metalloid to those atoms.", "The remaining notes are on the crystal's structure and ground state.", "The gap in r²SCAN is typically 20 to 30% too narrow, by our tests."], "caution": "The crystal's structure or ground state is in some doubt; see the notes after the results.", "values": {"mean_charges_e": {"Si": 3.38, "O": -1.69}, "mean_basin_volumes_Å3": {"Si": 2.7, "O": 18.7}}, "structure": {"origin_choice": 2, "cell": {"a": 5.235, "b": 21.942, "c": 11.331}, "sites": [["Si", "2a", 0.25, 0.25, 0.3032], ["Si", "2b", 0.25, 0.75, 0.5331], ["Si", "4e", 0.25, 0.0421, 0.9899], ["Si", "4e", 0.25, 0.0773, 0.7242], ["Si", "4e", 0.25, 0.1173, 0.2262], ["Si", "4e", 0.25, 0.5633, 0.6485], ["Si", "4e", 0.25, 0.6221, 0.4011], ["O", "4c", 0, 0, 0], ["O", "4e", 0.25, 0.0084, 0.6753], ["O", "4e", 0.25, 0.0777, 0.8661], ["O", "4e", 0.25, 0.0918, 0.0937], ["O", "4e", 0.25, 0.1906, 0.2198], ["O", "4e", 0.25, 0.5729, 0.5075], ["O", "4e", 0.25, 0.6904, 0.451], ["O", "4f", 0.0003, 0.25, 0.3854], ["O", "8g", 0.0002, 0.0944, 0.2959], ["O", "8g", 0.0001, 0.6124, 0.3212]], "relaxed_in": "r²SCAN", "starting_structure": "a calculated one from the Materials Project"}, "ground_state": {"method": "r²SCAN", "program": "our DFT code", "energy_above_hull_meV_per_atom": 20, "magnetic_order": "none"}, "notes_on_the_results": {"notes": ["The basins leave out 26% of the cell, where the density is under 0.001 electrons per bohr³.", "The remaining notes are on the crystal's structure and ground state.", "The crystal lies 20 meV per atom above another structure of this formula, a measured one (COD 9005017) in space group P3_221."]}, "run_times": {"this_property": ["Our DFT code, r²SCAN single point with Bader charges (72 atoms, 36 k-points): 58 s on 16 vCPUs (Intel Xeon)."]}}